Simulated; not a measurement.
{"formula": "Ba2Ga5Sn3", "space_group": "C2/c", "property": "Mössbauer parameters", "of": {"nucleus": "119Sn"}, "method": {"name": "r²SCAN", "program": "dft", "known_error": "In our tests its isomer shifts missed 27 measured ones by 0.12 mm/s on average, and its splittings were typically a quarter off, and too large for tin(II)."}, "notes": ["The parameters are for atoms at rest. Velocities are for the γ ray of 23.87 keV. The splitting has the sign of eQVzz, for the excited level's tabulated quadrupole moment Q of −132 mb (Stone, IAEA, INDC(NDS)-0833, 2021). A site's number counts its element's sites in the structure's order.", "The isomer shift is against CaSnO₃ or SnO₂, from the density at the nucleus by a straight line that is fitted to the measured shifts of 27 sites. How well it ranks similar crystals hasn't been tested.", "Spin–orbit coupling is left out, which can move the gradients at and beside Sn. In our tests it moved some heavy elements' by next to nothing, and Bi's in Bi₂Se₃ by over half.", "The remaining notes are on the crystal's structure and ground state.", "r²SCAN puts grey tin, the reference for Sn, about 0.1 eV per atom too far below white tin, the metal (against the real difference in Mehl et al., arXiv:2010.07168). So a metal's formation energy can be about 0.1 eV too high for each Sn atom, as our fit to measured intermetallics also finds, with a wide scatter. That changes its energy above the hull only where elemental Sn is a competing phase."], "values": {"sites": {"Sn1": {"isomer_shift_mm_per_s": 2.41, "quadrupole_splitting_mm_per_s": 1.36, "Vzz_1e21_V_per_m2": -16.0, "asymmetry": 0.4, "Vzz_axis": "along b"}, "Sn2": {"isomer_shift_mm_per_s": 1.94, "quadrupole_splitting_mm_per_s": -0.22, "Vzz_1e21_V_per_m2": 2.58, "asymmetry": 0.55, "Vzz_axis": "at 88° to its shortest bond (to Ga)"}}, "mean_isomer_shift_mm_per_s": 2.1}, "structure": {"cell": {"a": 15.46, "b": 10.582, "c": 7.027, "beta": 114.66}, "sites": [["Ba", "8f", 0.1268, 0.2431, 0.126], ["Ga", "4e", 0, 0.0048, 0.25], ["Ga", "8f", 0.1342, 0.3815, 0.6368], ["Ga", "8f", 0.2417, 0.4959, 0.9938], ["Sn", "4e", 0, 0.496, 0.25], ["Sn", "8f", 0.1273, 0.1231, 0.6261]], "relaxed_in": "r²SCAN", "starting_structure": "a calculated one from the Alexandria database"}, "ground_state": {"method": "r²SCAN", "program": "dft", "energy_above_hull_meV_per_atom": 25, "magnetic_order": "none"}, "notes_on_the_results": {"notes": ["At Sn2, a coarser mesh of k-points changes the quadrupole splitting by 0.02 mm/s.", "By Löwdin's projections, Sn1's valence shell holds 1.40 s and 2.47 p electrons, of which the p orbital along the axis of Vzz holds 0.97 electrons, and the two across it 0.75 each on average; Sn2's valence shell holds 1.24 s and 2.66 p electrons, of which the p orbital along the axis of Vzz holds 0.87 electrons, and the two across it 0.89 each on average. These counts move charge from anions to cations, so they compare only between sites with like neighbours, and to about 0.03 electron. In our tests such counts followed large changes of a gradient, but not always those of about 10%. In a few test crystals an s electron was worth about +3.6 mm/s of shift, and a p electron −0.4."]}, "run_times": {"this_property": ["r²SCAN single point with electric field gradients, 2 runs (20 atoms): 26 s (192 k-points) and 49 s (360 k-points) on 16 vCPUs (AMD EPYC).", "r²SCAN single point (20 atoms, 192 k-points): 42 s on 16 vCPUs (AMD EPYC).", "Together these used 31 vCPU-minutes."]}}